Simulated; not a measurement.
{"formula": "CaNiAl", "space_group": "Pbcm", "property": "plasma frequency and Fermi velocity", "method": {"name": "r²SCAN", "program": "The DFT code and BoltzTraP2 26.3.1", "known_error": "In our tests on 28 metals, its plasma frequencies missed the measured ones by 13% in the median and were mostly too high, most of all in the magnets Fe and FeSn, at 1.7 and 2.6 times the measured."}, "notes": ["BoltzTraP2 interpolated the bands from 2700 irreducible k-points. The sums over the Fermi surface are at 300 K, without spin–orbit coupling. The plasma frequency is Drude's, unscreened. All electrons are taken to have one mean free path λ, which isn't calculated. Correlations that make electrons heavier are left out."], "caution": "The crystal's structure or ground state is in some doubt; see the notes after the results.", "values": {"plasma_frequency_eV": 3.49, "rms_fermi_velocity_1e5_m_per_s": 4.67, "resistivity_times_mean_free_path_1e-16_ohm_m2": 20.4, "lowest_plasma_frequency_eV": 2.19, "highest_plasma_frequency_eV": 4.64, "resistivity_times_mean_free_path_along_best_axis_1e-16_ohm_m2": 12.9, "resistivity_times_mean_free_path_along_worst_axis_1e-16_ohm_m2": 41.8}, "structure": {"cell": {"a": 5.616, "b": 7.543, "c": 5.398}, "sites": [["Ca", "4d", 0.1356, 0.0979, 0.25], ["Ni", "4d", 0.3881, 0.4804, 0.25], ["Al", "4c", 0.6003, 0.25, 0]], "relaxed_in": "r²SCAN", "starting_structure": "a calculated one from the Alexandria database"}, "ground_state": {"method": "r²SCAN", "program": "dft", "energy_above_hull_meV_per_atom": 66, "magnetic_order": "none"}, "notes_on_the_results": {"notes": ["The plasma frequency is 4.64 eV along b, 3.20 along c and 2.19 along a, with a root mean square of 3.49. On their own k-mesh, these sums have 0.41 states per eV and atom at the Fermi level.", "The resistivity times λ is 12.9 × 10⁻¹⁶ Ω m² along b, 21.9 along c and 41.8 along a, with a harmonic mean of 20.4.", "The remaining notes are on the crystal's structure and ground state.", "Learned potentials relaxed some other structures of this formula and put them higher, and DFT didn't calculate them, so one may still be lower."]}, "run_times": {"this_property": ["r²SCAN single point with band energies, 10 runs (12 atoms, 200 k-points): from 7 s (bands at 72 k-points) to 31 s (bands at 1,053 k-points) on 16 vCPUs (AMD EPYC), summing to 2.9 min.", "BoltzTraP2, band interpolation and Boltzmann transport, 5 runs (12 atoms): from 4 s (6 bands, 72 irreducible k-points) to 56 s (6 bands, 2,700 irreducible k-points) on 4 vCPUs (AMD EPYC), summing to 77 s.", "Together these used 52 vCPU-minutes."]}}